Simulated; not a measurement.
{"material": "amorphous Zn₆₂Hf₂₈Al₁₀ oxide", "family": "amorphous oxide semiconductors", "design": {"base": "Zn", "second": "Al", "second_percent": 10, "third": "Hf", "third_percent": 28, "fourth": null, "fourth_percent": 0}, "nominal_atomic_percent": {"Al": 4.29, "Hf": 12.02, "O": 57.08, "Zn": 26.61}, "method": "One cell of this glass, which learned potentials quenched from the melt and DFT then relaxed. One cell's values scatter about the glass's. Springs kept the hot anions from pairing. So fast a quench leaves more disorder than a real glass has, and the composition may really crystallise or unmix. VASP then calculated the cells in r²SCAN+rVV10 at one k-point, without spin. A cell counts as relaxed if no force is over 0.15 eV/Å. A learned potential proposes how the ions follow a strain or a field, and directions in which it slides are pinned. That can leave one cell's modulus a fifth too high. The moduli are Voigt's averages, an upper bound. Neighbours are counted within 1.32 times the cation's usual distance to its three nearest anions, and their means are over the cations. The mean bond length averages each kind of bond's median. The formation energy is from the elements' crystals and molecules, whose runs had their own cutoff and k-meshes, with no correction. The electrons' responses are plain r²SCAN's. The spectrum is of independent electrons on a finer mesh, with the empty bands raised by HSE06's shift. Tauc's line is fitted where α is 30,000 to 200,000 per cm, and no gap is given where it ends well below the cells' lowest transitions. The index is at 633 nm, from ε∞ in a finite field, with that spectrum's dispersion.", "check_against_measurements": {"summary": "Against measurements on dense films and bulk glasses of oxides and oxynitrides, this method's mean error, and its root-mean-square error in a change, were: density 1% low and 5% (45 cases); Young's modulus 18% low and 21% (29 cases); index 1% high and 3% (34 cases); dielectric constant κ 3% low and 37% (76 cases); Tauc gap 13% low and 23% (31 cases, and 1 with no value). Over amorphous materials of all sorts, they were 1% high and 2% for 50 bond lengths, and 1% high and 13% for 53 coordination numbers. No formation energy or thermal conductivity was compared.", "properties": {"density": {"bar": "met", "least_change_taken_as_resolved": "12%"}, "Young's modulus": {"bar": "missed, with an error in a change of 21% (23% among films), against a bar of 11% and 64% for predicting no change", "least_change_taken_as_resolved": "26%"}, "refractive index": {"bar": "missed, with an error in a change of 4.1% among films, against a bar of 3.5% and 19% for predicting no change", "least_change_taken_as_resolved": "7%"}, "dielectric constant κ": {"bar": "missed, with an error in a change of 37% (45% among films), against a bar of 15% and 90% for predicting no change", "least_change_taken_as_resolved": "57%"}, "mean bond length": {"bar": "missed, with an error in a change of 2.7% among films, against a bar of 2% and 22% for predicting no change", "least_change_taken_as_resolved": "4%"}, "mean coordination number": {"bar": "missed, with an error in a change of 13% (15% among films), against a bar of 10% and 69% for predicting no change", "least_change_taken_as_resolved": "17%"}}}, "atoms_in_the_cell": {"Al": 6, "Hf": 11, "O": 57, "Zn": 26}, "density_g_per_cm3": 6.252, "youngs_modulus_gpa": 113.077, "mean_coordination": 4.674, "mean_bond_length_angstrom": 1.989, "formation_energy_ev_per_atom": -2.495, "bulk_modulus_gpa": 126.607, "shear_modulus_gpa": 41.845, "failures": [], "structure_from_the_learned_potential": {"cubic_cell_side_angstrom": 10.84, "positions_angstrom": {"Al": [[8.114, 6.633, 1.502], [8.559, 5.347, 4.341], [2.436, 6.524, 4.168], [6.996, 1.386, 0.24], [4.927, 2.716, 6.832], [4.97, 5.871, 2.039]], "Hf": [[3.253, 0.95, 4.361], [7.392, 8.993, 10.739], [9.524, 9.027, 7.605], [1.797, 10.428, 9.114], [9.437, 8.887, 3.542], [4.612, 9.005, 8.058], [8.856, 1.939, 3.373], [1.456, 8.707, 5.978], [10.71, 8.762, 0.351], [6.101, 0.266, 2.883], [1.027, 1.76, 0.738]], "O": [[0.233, 8.753, 2.328], [3.689, 3.887, 7.287], [4.784, 1.821, 3.301], [3.328, 8.945, 1.441], [0.312, 10.48, 7.758], [2.735, 9.378, 7.391], [8.544, 10.808, 7.101], [1.999, 0.748, 2.548], [5.238, 4.223, 2.386], [0.501, 2.752, 7.3], [4.067, 6.595, 3.405], [1.953, 5.195, 9.073], [6.027, 3.571, 5.824], [9.91, 5.095, 5.428], [8.099, 3.804, 3.624], [10.634, 2.47, 2.364], [2.165, 1.48, 9.822], [1.367, 5.488, 3.252], [5.274, 1.078, 0.739], [1.6, 8.583, 9.897], [4.421, 7.018, 7.998], [1.719, 10.606, 5.107], [0.7, 6.845, 0.475], [9.667, 10.82, 3.296], [7.138, 6.05, 5.129], [3.898, 10.45, 9.403], [4.549, 10.185, 3.921], [9.22, 5.308, 1.166], [10.002, 5.418, 8.744], [9.311, 8.911, 9.66], [1.87, 2.672, 4.646], [4.134, 6.16, 0.441], [7.555, 2.894, 10.447], [0.332, 7.731, 7.535], [5.638, 8.591, 9.797], [10.234, 8.848, 5.416], [7.41, 6.866, 10.634], [6.493, 6.721, 2.242], [7.674, 1.263, 1.841], [3.857, 1.47, 6.184], [8.401, 7.428, 7.444], [6.551, 5.284, 8.537], [9.97, 1.876, 5.118], [5.694, 1.982, 8.256], [5.972, 9.914, 6.999], [7.365, 0.058, 9.987], [2.171, 8.285, 4.065], [4.516, 3.399, 10.351], [10.7, 2.892, 10.446], [2.232, 6.623, 5.913], [2.389, 3.262, 1.239], [6.27, 9.593, 1.468], [7.4, 9.235, 4.035], [0.528, 10.666, 0.098], [9.008, 6.73, 3.275], [7.205, 1.065, 4.379], [8.794, 8.39, 1.353]], "Zn": [[2.309, 2.701, 6.71], [6.702, 7.477, 4.011], [4.595, 9.971, 0.371], [4.11, 8.509, 3.216], [6.073, 3.49, 3.932], [4.142, 1.629, 9.637], [2.997, 4.519, 10.524], [10.207, 1.128, 6.908], [9.122, 3.738, 0.194], [2.639, 7.441, 0.417], [4.376, 2.772, 1.471], [0.46, 0.798, 4.031], [9.965, 6.227, 6.91], [1.867, 9.672, 2.573], [7.246, 10.414, 5.618], [0.092, 3.528, 5.495], [5.438, 6.536, 9.711], [8.258, 6.181, 9.034], [0.411, 3.866, 8.883], [6.903, 0.467, 8.15], [10.814, 5.916, 2.042], [6.161, 3.64, 9.391], [1.534, 3.586, 2.972], [0.707, 6.674, 9.236], [6.408, 5.289, 6.664], [3.079, 5.715, 7.45]]}}, "structure_relaxed_by_dft": {"cubic_cell_side_angstrom": 10.796, "positions_angstrom": {"Al": [[8.081, 6.601, 1.555], [8.461, 5.37, 4.396], [2.381, 6.476, 4.189], [6.974, 1.342, 0.237], [4.905, 2.764, 6.808], [4.943, 5.832, 2.087]], "Hf": [[3.245, 0.969, 4.337], [7.343, 8.902, 10.676], [9.467, 9.003, 7.585], [1.859, 10.334, 9.053], [9.378, 8.883, 3.527], [4.684, 8.86, 7.909], [8.807, 1.98, 3.363], [1.417, 8.688, 5.98], [10.664, 8.735, 0.362], [6.083, 0.243, 2.856], [1.06, 1.735, 0.708]], "O": [[0.224, 8.73, 2.338], [3.616, 3.835, 7.35], [4.773, 1.817, 3.298], [3.312, 8.873, 1.471], [0.38, 10.387, 7.665], [2.77, 9.259, 7.368], [8.54, 0.01, 7.079], [1.993, 0.761, 2.522], [5.286, 4.19, 2.356], [0.493, 2.756, 7.271], [4.017, 6.512, 3.447], [1.986, 5.236, 9.05], [5.908, 3.757, 5.837], [9.862, 5.109, 5.41], [8.047, 3.831, 3.655], [10.586, 2.477, 2.323], [2.206, 1.443, 9.752], [1.342, 5.445, 3.244], [5.268, 1.041, 0.776], [1.624, 8.515, 9.875], [4.611, 6.939, 7.35], [1.711, 10.57, 5.08], [0.664, 6.812, 0.5], [9.617, 0.013, 3.297], [7.077, 6.133, 5.168], [3.953, 10.336, 9.335], [4.52, 10.137, 3.899], [9.154, 5.246, 1.231], [9.973, 5.399, 8.712], [9.266, 8.905, 9.639], [1.864, 2.666, 4.618], [4.117, 6.106, 0.482], [7.577, 2.818, 10.369], [0.311, 7.721, 7.544], [5.619, 8.373, 9.659], [10.15, 8.811, 5.411], [7.437, 6.787, 10.633], [6.44, 6.728, 2.247], [7.673, 1.221, 1.826], [3.869, 1.478, 6.159], [8.336, 7.417, 7.455], [6.455, 5.294, 8.56], [9.925, 1.895, 5.092], [5.7, 1.986, 8.189], [5.993, 9.893, 6.934], [7.272, 0.005, 9.931], [2.156, 8.24, 4.083], [4.545, 3.35, 10.304], [10.687, 2.872, 10.384], [2.079, 6.558, 5.915], [2.41, 3.239, 1.208], [6.213, 9.516, 1.419], [7.336, 9.298, 3.953], [0.568, 10.61, 0.074], [8.932, 6.737, 3.296], [7.15, 1.14, 4.356], [8.743, 8.376, 1.361]], "Zn": [[2.292, 2.615, 6.703], [6.665, 7.522, 4.01], [4.541, 9.901, 0.366], [4.082, 8.435, 3.26], [6.025, 3.502, 3.975], [4.167, 1.592, 9.549], [3.016, 4.454, 10.447], [10.205, 1.126, 6.879], [9.11, 3.699, 0.226], [2.608, 7.372, 0.457], [4.393, 2.751, 1.461], [0.462, 0.827, 3.994], [9.941, 6.229, 6.886], [1.868, 9.632, 2.605], [7.258, 10.452, 5.574], [0.088, 3.548, 5.464], [5.531, 6.397, 9.89], [8.207, 6.095, 8.971], [0.438, 3.877, 8.846], [6.901, 0.491, 8.099], [10.736, 5.878, 2.071], [6.197, 3.601, 9.328], [1.512, 3.559, 2.924], [0.697, 6.669, 9.227], [6.011, 5.611, 6.661], [3.054, 5.684, 7.376]]}}, "run_times": ["melt and quench on the learned potential PET-MAD-S 1.6 (with VASP's single points, to correct its pressure), 6 runs (98 to 100 atoms): 2,955 to 4,076 s each on 16 vCPUs (AMD EPYC, Intel Xeon).", "r²SCAN+rVV10 relaxation in VASP, 6 runs (98 to 100 atoms): 549 to 4,928 s each on 16 vCPUs (AMD EPYC, Intel Xeon).", "r²SCAN response to a field in VASP, 4 runs (98 to 100 atoms): 1,036 to 2,517 s each on 16 vCPUs (AMD EPYC, Intel Xeon).", "r²SCAN+rVV10 force constants in VASP, 4 runs (98 to 100 atoms): 996 to 1,761 s each on 16 vCPUs (AMD EPYC).", "r²SCAN+rVV10 elastic constants in VASP, 6 runs (98 to 100 atoms): 1,980 to 3,574 s each on 16 vCPUs (AMD EPYC, Intel Xeon).", "HSE06 levels in VASP, 4 runs (98 to 100 atoms): 208 to 374 s each on 16 vCPUs (AMD EPYC, Intel Xeon).", "r²SCAN optical spectrum in VASP, 4 runs (98 to 100 atoms): 1,420 to 2,679 s each on 16 vCPUs (AMD EPYC)."]}